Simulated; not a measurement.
{"formula": "EuYbPd2Pb4", "space_group": "Amm2", "property": "electric field gradients and quadrupole couplings", "method": {"name": "r²SCAN", "program": "our DFT code", "known_error": "In our tests on 74 crystals, none a known magnet or with a U, 83 quadrupole couplings lay typically 10% from the measured ones, but small ones can be far off, and in four salts with nearly degenerate d orbitals Fe's Mössbauer splittings were mostly 1.6 to 3 times too large."}, "notes": ["The gradients are for atoms at rest. Vzz is the tensor's principal value of largest size. A coupling is the size of eQVzz/h, for the isotope's tabulated quadrupole moment Q (Stone, IAEA, INDC(NDS)-0833, 2021). A site's number counts its element's sites in the structure's order.", "Spin–orbit coupling is left out, which can move the gradients at and beside Eu, Yb and Pb. In our tests it moved some heavy elements' by next to nothing, and Bi's in Bi₂Se₃ by over half.", "We haven't compared a gradient at Eu with measurement, so the known error doesn't cover it.", "We haven't compared a gradient at Pb1 and Pb2 with measurement, so the known error doesn't cover it.", "The gradients are those of the magnetic state, whose order, uneven filling of the orbitals or slight distortion can give a site a gradient or an asymmetry that the structure's symmetry forbids. Where it makes a site's atoms differ, the largest is given. An NQR line leaves out the hyperfine field of that order, which would split it.", "The remaining notes are on the crystal's structure and ground state.", "r²SCAN puts Eu's filled 4f levels too high, which narrows the gap of a compound of divalent Eu or closes it, and its volume can be 5% too small. r²SCAN binds trivalent Yb too weakly, by about 0.6 eV for each Yb atom beyond its usual error, and divalent YbCl₂ by 0.4, in our tests against measurement. It also puts Yb's filled 4f levels too high, which narrows the gap of a compound of divalent Yb or closes it.", "r²SCAN can choose the wrong magnetic order in a metal."], "caution": "Some of these results are doubtful; see the notes after them.", "values": {"sites": {"Eu": {"Vzz_1e21_V_per_m2": -6.18, "asymmetry": 0.49, "Vzz_axis": "along c (towards a neighbouring Pd)", "isotope": "151Eu", "quadrupole_coupling_size_MHz": 135, "highest_NQR_line_MHz": 38.8}, "Yb": {"Vzz_1e21_V_per_m2": null}, "Pd1": {"Vzz_1e21_V_per_m2": -3.04, "asymmetry": 0.62, "isotope": "105Pd", "quadrupole_coupling_size_MHz": 48.6, "highest_NQR_line_MHz": 13.7}, "Pd2": {"Vzz_1e21_V_per_m2": -2.69, "asymmetry": 0.69, "isotope": "105Pd", "quadrupole_coupling_size_MHz": 43.0, "highest_NQR_line_MHz": 12.0}, "Pb1": {"Vzz_1e21_V_per_m2": 25.0, "asymmetry": 0.84}, "Pb2": {"Vzz_1e21_V_per_m2": 29.2, "asymmetry": 0.54}}}, "structure": {"cell": {"a": 7.663, "b": 4.577, "c": 11.553}, "sites": [["Eu", "2a", 0, 0, 0], ["Yb", "2b", 0.5, 0, 0.1471], ["Pd", "2a", 0, 0, 0.2701], ["Pd", "2b", 0.5, 0, 0.8797], ["Pb", "4c", 0.2108, 0, 0.7135], ["Pb", "4c", 0.2936, 0, 0.4319]], "relaxed_in": "r²SCAN", "starting_structure": "a calculated one from the Open Quantum Materials Database"}, "ground_state": {"method": "r²SCAN", "program": "our DFT code", "energy_above_hull_meV_per_atom": 20, "magnetic_order": "antiferromagnetic", "kind_of_order_is_decided_in_this_method": false}, "notes_on_the_results": {"notes": ["In 10²¹ V/m², Vzz comes out as −7.76 (asymmetry 0.28) at Yb. That isn't given as a value, since the f shell may be partly filled, and this calculation can't be relied on for which of its orbitals are filled.", "The gradient at Pd1 and Pd2 is what is left of large parts that cancel. In our repeats of gradients over 0.3 × 10²¹ V/m² that passed our other checks, our DFT code's and VASP's sizes differed by over a quarter at 3 of 36 sites of Pd and 12 of 55 of Pt.", "At Pd1, Pd2, Pb1 and Pb2, a coarser mesh of k-points may change the gradient by up to a quarter, or by 0.04 × 10²¹ V/m² where it is small.", "Where the asymmetry is near 1, Vzz's sign and axis say little.", "The remaining notes are on the crystal's structure and ground state.", "The magnetic order is undecided, since the lowest states are too close to rank with confidence.", "Spin–orbit coupling takes the ground state's density of states at the Fermi level from 0.53 to 0.85 per eV per atom. So large a change may come from a sharp peak, and is then unreliable."]}, "run_times": {"this_property": ["Our DFT code, r²SCAN single point with electric field gradients, 2 runs (16 atoms, spin-polarised): 1.8 min (288 k-points) and 3.1 min (480 k-points) on 16 vCPUs (Intel Xeon)."]}}